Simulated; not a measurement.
{"property": "migration barrier of a dopant or an impurity", "host": "HfZrO4", "host_structure": "ordered ferroelectric", "guest": "Mn", "defect": "interstitial Mn", "charge": 3, "unpaired_electrons": 4, "choice_of_charge": "A rough first look in r²SCAN tried the charges +3, +2, +1 and 0. This one was taken as the lowest of those over part of the gap. It needn't be the stable one at a given Fermi level.", "definition": "The highest point of the lowest path that was found on which the guest can travel without end in at least one direction, counted from the defect's lowest form (a form is a relaxed local minimum), at a fixed charge and spin. As for diffusion in equilibrium, the path needn't pass through that form, though a guest that starts there has to get out of it first. The guest may take a host atom's site while that atom stays beside it (within 3.3 Å for the lowest form, unless the path has a lower one, and about 4.7 Å on the way, or 0.3 Å more in the larger cell). It leaves out the energy to form the defect, and any trapping at others.", "method": "Plane-wave PAW DFT in our DFT code, on the host's r²SCAN lattice, with the supercell fixed and all atoms free. Forms were relaxed from many starts and joined by climbing-image elastic bands, in r²SCAN at 420 eV, in 96 sites with one mean-value k-point. The search then went on from its low forms and hops in 240 sites with the Γ point. In all it took 407 relaxations and 306 bands in r²SCAN. r²SCAN's barrier is from single points on the deciding structures, at 520 eV with one mean-value k-point. HSE06's adds to each of those the change from r²SCAN to HSE06 in the 96-site cell, where both relaxed the forms and the bands. HSE06 had no search of its own. The number of unpaired electrons was held, and a path on which it changes could be lower. A charged cell has a uniform background, and no correction, which would nearly cancel in a barrier. There is no zero-point, thermal, spin–orbit or added dispersion term.", "known_errors": "Against measured barriers of interstitials, r²SCAN missed 13 in covalent semiconductors, mostly silicon, by 0.11 eV on average (at worst 0.75 too low); 5 of H, Li and He in TiO₂, SnO₂ and In₂O₃ by 0.42 eV on average (at worst 1.15 too low); and 10 loosely measured ones, most in nitrides, by 0.43 eV on average (at worst 1.15 too low). HSE06 did about as well. None was of a halogen or in HfO₂, ZrO₂ or Al₂O₃, and a measured barrier can include trapping or be along a harder direction. The search can miss a lower form or path. A second one, with other random starts and twice the effort, moved 3 of 97 barriers by over 0.1 eV. VASP, on the same structures, came within 0.02 eV of 18 r²SCAN barriers of closed-shell defects in hosts with a gap, on average, and 0.11 at worst.", "migration_barrier_eV": {"r2SCAN": 2.31, "HSE06": 2.31}, "r2SCAN_barrier_is_for_travel": "along [1 0 0]", "directions": {"about": "These are r²SCAN's as relaxed, and those by extent count from form A. Directions and planes are in the conventional cell, and stand for their equivalents, which together may span more dimensions than one path does. All but the lowest had a lighter search, and so are upper bounds.", "r2SCAN_barriers_by_extent_of_travel_eV": {"along [1 0 0]": 2.3, "within the (0 1 0) plane": 2.55, "in all three dimensions": 3.08}}, "path": {"about": "Structures and energies here are r²SCAN's as relaxed, before the final single points, and energies count from form A. A letter stands for all of a form's copies by symmetry, and a hop may be taken either way. Up to five of the lowest forms are listed, with those on the path. Other atoms than those named may lie well off their sites.", "forms": {"A": {"r2SCAN_energy_eV": 0.0, "is": "Mn between the sites. Nearest to the guest are 5 O at 1.83 to 2.08 Å."}, "B": {"r2SCAN_energy_eV": 0.09, "is": "Mn between the sites. Nearest to the guest are 5 O at 1.83 to 2.09 Å."}, "C": {"r2SCAN_energy_eV": 1.48, "is": "Mn 0.9 Å from a site of Hf, with a displaced Hf atom 2.7 Å from it. Nearest to the guest are 5 O at 1.85 to 2.09 Å."}, "D": {"r2SCAN_energy_eV": 1.61, "is": "Mn 0.9 Å from a site of Zr, with a displaced Zr atom 2.6 Å from it. Nearest to the guest are 5 O at 1.84 to 2.08 Å."}, "E": {"r2SCAN_energy_eV": 1.72, "is": "Mn between the sites, with a displaced Hf atom 2.7 Å from it. Nearest to the guest are 4 O at 1.79 to 1.87 Å."}, "F": {"r2SCAN_energy_eV": 2.19, "is": "Mn between the sites. Nearest to the guest are 5 O at 1.79 to 2.11 Å."}}, "hops": [{"hop": 1, "between": ["B", "A"], "largest_moves": "Mn by 2.9 Å", "r2SCAN_energies_along_it_eV": [0.09, 0.23, 0.9, 2.3, 2.12, 1.99, 0.46, 0.0], "is_the_highest": true, "its_moments_or_occupations_change_on_the_way": true}, {"hop": 2, "between": ["B", "F"], "largest_moves": "Mn by 1.2 Å and O by 1.1 Å", "r2SCAN_energies_along_it_eV": [0.09, 0.2, 0.76, 1.72, 2.29, 2.19]}, {"hop": 3, "between": ["A", "F"], "largest_moves": "Mn by 1.7 Å", "r2SCAN_energies_along_it_eV": [0.0, 0.07, 0.28, 1.28, 2.19, 2.29, 2.19]}], "a_sequence_of_hops_that_repeats": [1, 2, 3], "at_the_highest_saddle": "Nearest to the guest are 3 O at 1.82 to 1.93 Å and 2 O at 2.17 to 2.20 Å."}, "other_spins_with_energies_over_this_lowest_form": [{"unpaired_electrons": 2, "lowest_form_eV": {"r2SCAN": 0.12, "HSE06": 0.19}, "top_of_its_path_eV": {"r2SCAN": 3.08, "HSE06": 3.52}}], "r2SCAN_as_relaxed_by_sites_in_the_supercell_eV": {"96": 2.03, "240": 2.3, "96, for the larger cell's form and saddle": 2.03}, "structures": {"about": "The cells are the host's r²SCAN ones. The atoms are those within 4.5 Å of the guest, in Å from it, as r²SCAN relaxed them. The saddle needn't lie beside the lowest form.", "space_group": "Pc (7)", "conventional_cell_ang": [[5.079, 0.0, 0.0], [0.0, 5.051, 0.0], [-0.016, 0.0, 5.266]], "supercell_ang": [[10.173, -10.103, -5.266], [-10.173, -10.103, 5.266], [-5.046, -10.103, -10.531]], "lowest_form": ["Mn 0.00 0.00 0.00", "O -0.95 0.85 -1.32", "O 1.05 -1.20 0.95", "O -1.38 -1.19 0.49", "O 1.40 1.28 0.00", "O -0.85 1.36 1.33", "O 1.08 -1.55 -1.70", "Hf -0.19 -0.25 2.58", "Hf -0.24 2.68 -0.45", "Zr 2.61 -0.25 -0.83", "Hf -0.16 -2.79 -0.47", "O -1.45 -1.59 -2.05", "Zr -2.88 -0.30 -0.81", "Hf -0.15 -0.29 -3.13", "O 1.67 0.71 -2.58", "O 1.60 0.76 2.82", "O -3.44 1.42 0.10", "Zr 2.33 2.43 1.92", "O 3.64 -1.33 0.60", "O -0.91 -3.61 1.31", "O 1.63 -3.61 0.11", "O 1.06 3.75 0.83", "O -1.49 -1.67 3.31", "O 1.08 3.44 -1.80", "Zr 2.37 -2.66 1.91", "O 1.07 -1.61 3.56", "Zr -2.77 2.40 1.90", "O -1.49 3.83 0.68", "O -1.46 3.44 -2.01", "O -3.98 -1.27 0.82", "O -0.98 0.78 4.07", "O -0.90 1.40 -3.93", "Zr -2.75 -2.68 1.89", "O -3.47 0.71 -2.55", "O 4.01 1.31 1.21", "O -3.44 0.69 2.74"], "highest_saddle": ["Mn 0.00 0.00 0.00", "O 0.95 -1.45 0.56", "O 0.02 1.63 -0.84", "O 0.23 1.11 1.56", "O 0.74 -0.62 -1.94", "O -1.56 -1.29 -0.86", "O -1.64 -0.74 1.68", "Zr -1.24 0.40 -2.14", "Hf 2.12 0.10 1.50", "O -2.29 1.30 -0.23", "Zr -1.02 -2.54 0.97", "Zr -0.99 2.75 0.79", "O 2.73 1.31 -0.08", "Hf 1.61 -2.42 -1.41", "O 1.02 -0.72 3.07", "Hf 1.63 2.76 -1.45", "Zr -0.88 0.26 3.46", "O 0.21 1.54 -3.25", "O 3.33 -1.32 -0.72", "O -2.14 1.69 2.44", "Hf -3.48 0.32 1.20", "O 0.33 -3.72 -0.33", "O 0.86 3.68 0.31", "O 0.32 -3.39 2.32", "O -1.78 -0.68 -3.71", "O 2.85 1.60 2.63", "O -2.37 1.84 -2.97", "O -1.79 3.72 -0.91", "O 2.80 1.67 -2.79", "O 3.84 -0.74 1.90", "O -2.25 -3.75 -0.18", "O -4.16 -1.37 0.33", "Hf -3.48 -2.34 -1.41", "Zr 4.08 0.31 -1.73", "Hf 1.61 0.36 -4.13", "O 0.36 -3.33 -2.98"]}, "warnings_in_any_run_including_those_set_aside": {"cutoff_below_recommended": "The cutoff of 420 eV is below the recommended 500 eV.", "changed_orbitals": "An atom's p, d or f electrons moved to other orbitals or atoms between two SCF runs.", "changed_spin": "The magnetic moment of an atom or the cell changed by 0.8 Bohr magnetons between two SCF runs.", "neb_electronic_states": "The barrier may be based on energies from two different electronic states.", "neb_end_point": "The first end point has a residual force of 1.24 eV/Å, so the barrier from this end point is underestimated.", "barrier_in_doubt": "The path is highest at an end point, so it has no barrier, to the accuracy of force_tolerance.", "band_order_not_read": "Two electronic states cross at the path's highest point."}, "run_times": ["a first look at one charge, with several r²SCAN relaxations side by side, in our DFT code (97 atoms): 1,641 s on 16 vCPUs (AMD EPYC).", "a stretch of the search, which is many r²SCAN relaxations and elastic bands, in our DFT code, 31 runs (97 to 241 atoms): 1,913 to 8,911 s each on 16 vCPUs (AMD EPYC, Intel Xeon).", "r²SCAN single point, in our DFT code, 9 runs (97 atoms): 13 to 55 s each on 16 vCPUs (AMD EPYC).", "r²SCAN single point, at the higher cutoff and on the finer mesh, in our DFT code, 13 runs (241 atoms): 163 to 328 s each on 16 vCPUs (AMD EPYC).", "relaxations in r²SCAN and then in HSE06, in our DFT code, 4 runs (97 atoms): 321 to 1,287 s each on 16 vCPUs (AMD EPYC, Intel Xeon).", "elastic bands in r²SCAN and then in HSE06, with their ends' relaxations, in our DFT code, 9 runs (97 atoms): 1,488 to 4,036 s each on 16 vCPUs (AMD EPYC).", "HSE06 single point, in our DFT code, 2 runs (97 atoms): 169 to 251 s each on 16 vCPUs (AMD EPYC).", "elastic bands in r²SCAN and then in HSE06, with their ends' relaxations, in our DFT code, 2 runs (97 atoms): 2,021 to 2,281 s each on 32 vCPUs (AMD EPYC)."]}